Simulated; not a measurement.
{"material": "amorphous SiO₂/largely crystalline HfO₂ with an oxide layer of 75% Sc and 25% Sm", "family": "dipole layers between amorphous silica and largely crystalline hafnia", "design": {"dopant": "Sm", "codopant": "Sc", "share": 75}, "added_cations_1e14_per_cm2": {"Sc": 5.44, "Sm": 1.81}, "method": "Learned potentials made this structure. NEP89 quenched the two films, and PET-MAD relaxed them, and then, with every mass set to 25 u, melted the middle of the stack at 5000 K, held it at 3200 K for 4.5 ps, cooled it to 1400 K in 9 ps and then to 100 K, and relaxed it. r²SCAN in our DFT code at 500 eV (PAW, Γ point, dipole correction) then relaxed it for up to 12 steps, towards 0.12 eV/Å. Atoms tagged 0 stayed where the potentials put them, and those tagged 2 moved as one body. The undoped stacks' and crystalline oxides' values were calculated beforehand in our DFT code, with the same PAW files. A threshold shift is the vacuum step of a blank, which is the same stack with a layer of HfO₂, less this stack's. The learned potential is poor for open 4f shells, so it melted Y in place of Sm, and only the DFT relaxation tells the two apart. There Sm is trivalent, with its 4f electrons held in the core, so their levels are left out of the gap.", "check_against_measurements": "This method missed its check: for six elements, differences between mean shifts were 0.32 V off, where 0.25 was allowed and predicting no change gives 0.44. That supports a large change's direction, and not its size. The other quantities are unchecked. Measured with Sc alone, in other stacks: −0.05 V for a whole film of its oxide, with fixed charge taken out (Adachi et al., ECS Transactions 11(4), 157, 2007). No measured shift was compared for Sm.", "limits": "There is no silicon channel, gate metal or fixed charge, and the layer was put at the interface by hand. The potentials have no explicit long-range electrostatics. PET-MAD's energies favour large dipoles more than r²SCAN's do, so it probably exaggerates differences between layers. The slab's free faces can set its gap. The melt's height is fixed by an assumed volume for each oxide, which the added thickness mostly repeats.", "note": "This is one small glass. Its step scatters from glass to glass by 0.6 to 1.2 V, depending on the layer, so only the mean of many is a prediction. A state's shares are as our DFT code divides it among the atoms, and another division would give other shares.", "caution": "Some of these results are doubtful; see the notes after them.", "zero_of_the_shifts": "The blank only adds HfO₂ to HfO₂, which should shift nothing, yet its vacuum step lies 0.26 ± 0.05 V from that of the stack with no layer, for an unknown cause. So the zero of these shifts is unsure by about that much, and those from the blank were mostly more negative than the measured ones. This layer's mean shift is negative from the blank and positive from the stack with no layer, so the calculation doesn't show which way it moves a threshold.", "threshold_shift_of_all_cells_V": {"mean": -0.193, "standard_error": 0.064, "cells": 128, "mean_from_the_stack_with_no_layer": 0.072}, "r2SCAN": {"vacuum_step_hafnia_less_silica_eV": -2.079, "slab_gap_eV": 4.193, "highest_filled_state_shares": {"O": 0.95, "Si": 0.02, "Hf": 0.01, "Sc": 0.01, "Sm": 0.01}, "lowest_empty_state_shares": {"O": 0.4, "Si": 0.01, "Hf": 0.46, "Sc": 0.13, "Sm": 0.0}, "threshold_shift_V": 0.08, "largest_force_left_eV_per_angstrom": 0.114, "dopants": {"Sc": {"effective_coordination_number": 5.03, "oxygen_bond_angstrom": 2.08, "share_of_its_oxygens_on_Si": 0.36, "share_of_its_oxygens_on_Hf": 0.82}, "Sm": {"effective_coordination_number": 5.71, "oxygen_bond_angstrom": 2.344, "share_of_its_oxygens_on_Si": 0.5, "share_of_its_oxygens_on_Hf": 0.5}}, "Si_O_Si_bridges": 42, "oxygens_on_one_Si": 12, "O_O_bonds": 0}, "HSE06_on_that_structure": {"vacuum_step_hafnia_less_silica_eV": -2.193, "slab_gap_eV": 5.348}, "structure_from_the_learned_potentials": {"cell_angstrom": [10.5, 10.5, 29.0], "elements": "O O O O Si O O Si O O O Si O O Si O O Si O O O O O O O O O O Si O Si O Si O O Si O Si O O O O Si O Si O O Si O O Si Si Si O O Si O O O O O Si Si O Si Si O Si Si Si O O O O O O O O O O O Hf Hf O Hf Hf O O O O O O O O O O O O O Hf O Hf O Hf O O O Hf O O O O Hf O O O O O Hf O Hf O Hf Hf Hf Hf Hf Hf Hf Hf O O O Hf Hf O O Hf O O O Hf O Hf Sc O O Sm O O O Sc O O O O O Sc O Sc Sc Sm Sc O", "tags": "10111101010011110011001101001001100010001001010101010111000000010100100111211111222121211122212122222212121112221111221211211111212212222222111211111111111111111111", "positions_angstrom": [[0.892, 1.922, 10.13], [8.316, 8.392, 5.647], [4.452, 4.819, 9.61], [9.709, 1.797, 17.65], [10.381, 3.455, 13.93], [6.583, 3.252, 10.9], [6.318, 6.711, 5.468], [4.978, 3.614, 10.586], [1.421, 1.264, 5.722], [6.481, 0.678, 10.557], [6.534, 1.057, 6.147], [5.37, 5.598, 6.16], [4.144, 9.928, 10.414], [3.482, 7.382, 9.509], [8.973, 7.563, 11.006], [1.204, 3.492, 14.959], [9.181, 1.003, 5.788], [1.27, 0.757, 9.019], [7.001, 1.569, 13.092], [8.851, 1.612, 11.364], [0.269, 9.429, 5.923], [5.67, 9.144, 5.955], [8.129, 7.491, 12.347], [0.03, 7.918, 11.173], [2.613, 5.385, 7.763], [4.528, 4.044, 12.128], [7.86, 4.992, 8.324], [8.038, 2.604, 7.505], [3.61, 7.03, 14.921], [3.978, 0.631, 5.923], [2.709, 4.539, 6.379], [9.019, 6.169, 10.211], [3.807, 8.375, 10.834], [3.137, 3.019, 6.676], [5.168, 0.045, 8.22], [8.206, 8.943, 8.547], [1.208, 9.931, 9.937], [0.126, 0.5, 6.306], [1.202, 4.577, 5.787], [2.591, 0.856, 8.092], [0.203, 3.283, 12.336], [9.595, 8.329, 7.968], [6.825, 8.054, 6.23], [5.029, 7.758, 11.659], [2.78, 1.459, 6.591], [4.436, 2.143, 10.011], [8.992, 4.563, 5.985], [4.732, 4.748, 13.561], [10.44, 6.802, 5.994], [9.66, 2.048, 14.379], [10.389, 5.257, 6.467], [0.981, 9.201, 11.411], [3.793, 6.082, 8.604], [0.272, 10.078, 12.575], [9.476, 3.64, 10.019], [7.197, 1.83, 11.478], [3.939, 5.173, 5.491], [8.042, 10.459, 7.982], [7.034, 8.044, 7.858], [0.086, 0.824, 7.918], [4.993, 6.322, 7.56], [9.786, 8.22, 6.353], [7.77, 4.099, 6.975], [8.245, 8.769, 10.128], [9.235, 4.966, 9.194], [5.039, 0.597, 9.77], [6.305, 4.276, 6.316], [5.329, 0.082, 6.597], [10.161, 2.568, 10.977], [7.97, 1.132, 6.87], [10.423, 5.112, 8.102], [2.453, 8.554, 11.733], [6.057, 5.683, 14.028], [9.795, 3.481, 19.808], [5.68, 7.012, 23.478], [1.861, 3.488, 19.784], [2.221, 8.496, 17.838], [4.566, 3.488, 19.958], [7.463, 8.642, 17.513], [7.151, 9.14, 14.241], [8.442, 1.76, 21.715], [1.722, 8.757, 23.104], [4.308, 0.008, 22.005], [4.97, 0.557, 15.417], [9.556, 3.51, 22.004], [6.111, 5.324, 19.434], [5.72, 5.255, 21.522], [10.0, 10.12, 15.705], [10.086, 8.888, 18.01], [9.849, 6.879, 19.739], [8.121, 7.006, 23.53], [2.87, 0.008, 23.528], [3.193, 5.259, 21.716], [1.855, 0.043, 19.406], [0.429, 7.01, 23.476], [10.0, 7.137, 16.238], [5.68, 3.508, 23.479], [0.472, 8.756, 21.519], [2.87, 3.508, 23.532], [1.721, 5.258, 23.104], [8.121, 0.007, 23.528], [6.974, 8.757, 23.105], [4.641, 10.448, 19.88], [1.722, 1.756, 23.104], [4.686, 6.987, 19.668], [0.47, 5.259, 21.518], [1.924, 6.789, 19.662], [8.689, 10.434, 17.747], [7.198, 7.083, 19.551], [3.193, 1.759, 21.715], [8.444, 8.757, 21.715], [8.441, 5.259, 21.714], [8.797, 7.058, 18.0], [7.098, 0.186, 19.066], [1.94, 1.98, 17.743], [7.445, 0.506, 16.198], [8.121, 3.51, 23.532], [5.72, 1.75, 21.522], [0.851, 8.705, 16.279], [0.47, 1.749, 21.52], [3.253, 3.452, 18.356], [4.645, 8.236, 14.572], [6.973, 1.756, 23.106], [6.021, 8.806, 19.296], [3.21, 0.029, 17.919], [0.718, 5.179, 19.4], [0.537, 1.737, 19.418], [5.977, 4.975, 16.116], [4.307, 3.509, 22.008], [5.826, 1.742, 19.471], [2.87, 7.008, 23.529], [5.721, 8.756, 21.522], [7.352, 5.6, 17.535], [9.558, 0.009, 22.003], [6.973, 5.258, 23.106], [3.193, 8.758, 21.715], [0.43, 3.51, 23.474], [4.308, 7.01, 22.005], [5.68, 0.009, 23.478], [0.429, 0.008, 23.476], [9.719, 4.838, 14.442], [5.973, 9.476, 15.826], [4.887, 4.759, 17.877], [9.558, 7.009, 22.003], [6.33, 7.64, 13.106], [2.129, 5.085, 17.68], [7.064, 3.428, 19.265], [0.762, 1.528, 15.908], [9.951, 5.068, 17.698], [2.018, 7.265, 15.305], [4.925, 3.647, 14.792], [0.958, 8.619, 19.545], [4.339, 6.423, 16.26], [3.518, 5.81, 13.817], [7.096, 3.318, 16.34], [9.707, 0.216, 19.806], [4.825, 9.093, 17.654], [6.294, 1.92, 15.033], [4.476, 1.762, 17.98], [8.539, 3.586, 17.905], [3.313, 6.802, 18.143], [8.931, 0.031, 13.691], [0.526, 5.438, 15.818], [2.147, 10.358, 16.187]]}, "structure_after_r2SCAN": {"cell_angstrom": [10.5, 10.5, 29.0], "elements": "O O O O Si O O Si O O O Si O O Si O O Si O O O O O O O O O O Si O Si O Si O O Si O Si O O O O Si O Si O O Si O O Si Si Si O O Si O O O O O Si Si O Si Si O Si Si Si O O O O O O O O O O O Hf Hf O Hf Hf O O O O O O O O O O O O O Hf O Hf O Hf O O O Hf O O O O Hf O O O O O Hf O Hf O Hf Hf Hf Hf Hf Hf Hf Hf O O O Hf Hf O O Hf O O O Hf O Hf Sc O O Sm O O O Sc O O O O O Sc O Sc Sc Sm Sc O", "tags": "10111101010011110011001101001001100010001001010101010111000000010100100111211111222121211122212122222212121112221111221211211111212212222222111211111111111111111111", "positions_angstrom": [[0.906, 1.921, 10.107], [8.316, 8.392, 5.647], [4.448, 4.832, 9.57], [9.7, 1.7, 17.22], [10.204, 3.479, 13.696], [6.586, 3.254, 10.694], [6.318, 6.711, 5.468], [4.966, 3.563, 10.43], [1.421, 1.264, 5.722], [6.467, 0.651, 10.46], [6.534, 1.057, 6.147], [5.37, 5.598, 6.16], [4.112, 9.944, 10.404], [3.419, 7.407, 9.435], [9.058, 7.551, 10.989], [1.1, 3.54, 14.617], [9.181, 1.003, 5.788], [1.27, 0.757, 9.019], [6.92, 1.607, 12.895], [8.824, 1.553, 11.228], [0.269, 9.429, 5.923], [5.67, 9.144, 5.955], [8.254, 7.484, 12.35], [0.1, 7.937, 11.158], [2.613, 5.385, 7.763], [4.467, 3.829, 11.965], [7.86, 4.992, 8.324], [8.038, 2.604, 7.505], [3.545, 6.955, 14.545], [3.978, 0.631, 5.923], [2.709, 4.539, 6.379], [9.087, 6.124, 10.26], [3.825, 8.367, 10.737], [3.137, 3.019, 6.676], [5.168, 0.045, 8.22], [8.206, 8.943, 8.547], [1.255, 9.926, 9.926], [0.126, 0.5, 6.306], [1.202, 4.577, 5.787], [2.591, 0.856, 8.092], [0.104, 3.37, 12.131], [9.595, 8.329, 7.968], [6.825, 8.054, 6.23], [5.117, 7.697, 11.39], [2.78, 1.459, 6.591], [4.41, 2.118, 9.874], [8.992, 4.563, 5.985], [4.636, 4.634, 13.326], [10.44, 6.802, 5.994], [9.531, 2.051, 14.094], [10.389, 5.257, 6.467], [1.078, 9.198, 11.396], [3.793, 6.082, 8.604], [0.431, 10.103, 12.57], [9.388, 3.547, 9.86], [7.173, 1.845, 11.306], [3.939, 5.173, 5.491], [8.042, 10.459, 7.982], [7.034, 8.044, 7.858], [0.086, 0.824, 7.918], [4.993, 6.322, 7.56], [9.786, 8.22, 6.353], [7.77, 4.099, 6.975], [8.288, 8.748, 10.132], [9.235, 4.966, 9.194], [5.009, 0.584, 9.726], [6.305, 4.276, 6.316], [5.329, 0.082, 6.597], [10.111, 2.544, 10.841], [7.97, 1.132, 6.87], [10.423, 5.112, 8.102], [2.526, 8.504, 11.715], [6.001, 5.537, 13.711], [9.759, 3.365, 19.367], [5.632, 6.88, 23.024], [1.828, 3.35, 19.329], [2.187, 8.353, 17.442], [4.508, 3.332, 19.515], [7.434, 8.539, 17.106], [7.021, 9.077, 13.915], [8.395, 1.628, 21.262], [1.675, 8.625, 22.651], [4.261, -0.123, 21.552], [4.83, 0.467, 15.051], [9.509, 3.378, 21.551], [6.11, 5.241, 19.022], [5.673, 5.123, 21.068], [9.908, 10.039, 15.415], [10.061, 8.775, 17.631], [9.837, 6.766, 19.325], [8.074, 6.874, 23.077], [2.822, -0.124, 23.075], [3.146, 5.127, 21.263], [1.797, -0.088, 18.974], [0.382, 6.878, 23.023], [9.938, 7.071, 15.84], [5.632, 3.376, 23.026], [0.425, 8.624, 21.066], [2.823, 3.376, 23.079], [1.674, 5.126, 22.651], [8.074, -0.124, 23.075], [6.927, 8.625, 22.652], [4.579, 10.339, 19.43], [1.675, 1.624, 22.651], [4.669, 6.87, 19.248], [0.423, 5.127, 21.065], [1.915, 6.636, 19.258], [8.678, 10.33, 17.32], [7.186, 6.995, 19.168], [3.146, 1.627, 21.262], [8.397, 8.625, 21.262], [8.394, 5.127, 21.261], [8.781, 6.973, 17.592], [7.048, 0.073, 18.641], [1.952, 1.824, 17.31], [7.338, 0.436, 15.821], [8.073, 3.378, 23.078], [5.673, 1.618, 21.069], [0.809, 8.607, 15.895], [0.422, 1.617, 21.067], [3.231, 3.333, 17.911], [4.584, 8.151, 14.204], [6.926, 1.624, 22.653], [6.004, 8.703, 18.873], [3.19, -0.088, 17.526], [0.692, 5.047, 18.97], [0.503, 1.612, 18.961], [5.954, 4.911, 15.778], [4.26, 3.377, 21.555], [5.805, 1.643, 19.025], [2.823, 6.876, 23.076], [5.674, 8.624, 21.068], [7.324, 5.528, 17.158], [9.511, -0.123, 21.55], [6.926, 5.126, 22.653], [3.146, 8.626, 21.262], [0.382, 3.378, 23.021], [4.261, 6.878, 21.552], [5.633, -0.123, 23.024], [0.382, -0.124, 23.023], [9.522, 4.822, 14.236], [5.851, 9.416, 15.465], [4.846, 4.686, 17.5], [9.511, 6.877, 21.55], [6.344, 7.511, 12.861], [2.087, 4.966, 17.248], [7.029, 3.321, 18.831], [0.846, 1.406, 15.37], [9.914, 4.996, 17.3], [1.956, 7.165, 14.927], [4.767, 3.587, 14.6], [0.949, 8.463, 19.122], [4.29, 6.339, 15.87], [3.455, 5.74, 13.444], [7.053, 3.248, 15.986], [9.645, 0.121, 19.355], [4.776, 8.962, 17.256], [6.165, 1.858, 14.775], [4.483, 1.654, 17.517], [8.532, 3.475, 17.47], [3.292, 6.671, 17.737], [8.795, -0.055, 13.387], [0.497, 5.389, 15.482], [2.166, 10.159, 15.761]]}, "notes_on_the_results": {"known_limit": "Where our DFT code holds a lanthanide's 4f shell in the core, it uses pslibrary's PAW files with an added f projector. That projector was set by agreement with VASP, so a repeat in VASP isn't wholly independent. "}, "run_times": ["melt and quench of 2 cells with the learned potential PET-MAD, 64 runs (164 atoms): 2,531 to 5,647 s each on 4 vCPUs (AMD EPYC, Intel Xeon).", "r²SCAN relaxation in our DFT code, 128 runs (164 atoms): 131 to 772 s each on 16 vCPUs (AMD EPYC, Intel Xeon).", "HSE06 single point in our DFT code, 4 runs (164 atoms): 539 to 1,003 s each on 16 vCPUs (AMD EPYC, Intel Xeon)."]}